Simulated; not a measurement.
{"formula": "Y5Si2Sb2", "space_group": "Cmce", "property": "Bader charges", "method": {"name": "r²SCAN+rVV10, with Bader's analysis of the density", "program": "our DFT code", "known_error": "In our tests on over 100 crystals, our DFT code's and VASP's mean charges of an element differed by 0.01 e in the median, and by about 0.3 e at most, in perchlorates, where our DFT code's match a calculation with all the electrons."}, "notes": ["Sites are numbered by element in the order of the structure's list, and are given only where an element's atoms differ by 0.05 e or more.", "A Bader charge is not an oxidation state: in a salt it's usually smaller, and in an alloy it also counts how the atoms share the space.", "Our own script averages the atoms' charges, and gives any maximum of the density on a bond between two like atoms of a non-metal or metalloid to those atoms.", "Electrons between the atoms, as in an electride, count as an atom's unless the density has a maximum there.", "The values leave out spin–orbit coupling."], "structure": {"cell": {"a": 15.071, "b": 7.841, "c": 7.862}, "sites": [["Y", "4a", 0, 0, 0], ["Y", "16g", 0.1265, 0.1662, 0.3344], ["Si", "8f", 0, 0.1325, 0.6314], ["Sb", "8d", 0.2053, 0, 0]], "relaxed_in": "r²SCAN+rVV10", "starting_structure": "a calculated one from the Materials Project"}, "values": {"mean_charges_e": {"Y": 1.57, "Si": -2.09, "Sb": -1.85}, "charges_of_unlike_sites_e": {"Y1": 1.48, "Y2": 1.6}, "mean_basin_volumes_Å3": {"Y": 17.1, "Si": 31.7, "Sb": 41.7}}, "ground_state": {"method": "r²SCAN+rVV10", "program": "our DFT code", "energy_above_hull_meV_per_atom": 0, "magnetic_order": "none"}, "run_times": {"this_property": ["Our DFT code, r²SCAN+rVV10 single point with Bader charges (18 atoms, 200 k-points): 23 s on 16 vCPUs (AMD EPYC)."]}}